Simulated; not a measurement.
{"formula": "CoPdB", "space_group": "Fdd2", "property": "magnetocrystalline anisotropy and orbital moments", "method": {"name": "r²SCAN with spin–orbit coupling, in the projected form, by second variation, summed by tetrahedra, without the spins' canting", "program": "dft", "known_error": "On 20 ferromagnetic metals in our tests, given their measured structures and orders, it had the measured easy direction for 16 and the anisotropy constant within a factor of two for 10, but another order can reverse its sign. r²SCAN has no unique form for spins that can tilt. On 60 random magnets with small cells, in the DFT code but with smearing, older PAW data and coarser k-meshes, the spin–orbit part in its multicollinear form, which we trust less, differed from the projected form's by a median of 21%, and had the other sign for 6."}, "notes": ["The anisotropy field is 2K/M, the magnetic hardness is √(K/μ₀M²), and the bound on the energy product is for a coercivity as large as that field.", "The anisotropy is for 0 K, and includes the dipolar energy. We haven't tested the orbital moments against measurements.", "The remaining notes are on the crystal's structure and ground state.", "r²SCAN puts the magnetic metals Cr, Fe and Co too low in energy beside many of their compounds, so one that has been made can seem unstable, most of all where that element is among its competing phases.", "r²SCAN can give a metal moments that are too large, or that the real one lacks, and can choose the wrong order."], "caution": "Some of these results are doubtful; see the notes after them.", "structure": {"cell": {"a": 8.426, "b": 9.675, "c": 6.282}, "sites": [["Co", "16b", 0.0186, 0.1274, 0], ["Pd", "16b", 0.0831, 0.121, 0.5809], ["B", "16b", 0.0649, 0.2329, 0.2713]], "relaxed_in": "r²SCAN", "starting_structure": "a calculated one from the Alexandria database"}, "values": {"anisotropy_constant_MJ_per_m3": 0.11, "anisotropy_energy_meV_per_magnetic_atom": 0.021, "easy_axis": "a", "hard_axis": "c", "direction_is_clear_of_the_k_point_error": true, "anisotropy_field_T": 1.2, "magnetic_hardness_parameter": 1.66, "bound_on_the_energy_product_kJ_per_m3": 10, "spin_magnetisation_T": 0.22, "orbital_moments_μB": {"spins along a": {"Co": 0.027, "Pd": 0.001}, "spins along b": {"Co": 0.028, "Pd": 0.004}}}, "ground_state": {"method": "r²SCAN", "program": "dft", "energy_above_hull_meV_per_atom": 144, "magnetic_order": "ferromagnetic"}, "notes_on_the_results": {"notes": ["Spin–orbit coupling is added to the collinear state by second variation. In r²SCAN the spin moments within atomic spheres are Co 0.72, B −0.07 μB.", "The easiest direction is a. Spins along b cost 0.0214 meV per magnetic atom more, and along c, the hardest, 0.0590. The barrier between the first two is K = 0.107 MJ/m³, to within about 0.050 from the k-points and how they are summed.", "In meV per magnetic atom, the energy along b less that along a is made of +0.0019 from spin–orbit coupling in second variation with smearing, +0.0196 from removing the smearing and −0.0001 from the dipolar fields between the atoms (without a sample's shape). Half the change in each element's spin–orbit energy is Co −0.0631, Pd +0.0653, B −0.0001. That splits what two elements cause together equally between them, and would add up to the first part if second order were exact. The shares leave out what removing the smearing adds, so they are at best a rough guide to which element causes the anisotropy.", "Orbital moments are means over a site's atoms, projected on orthogonalised (Löwdin) atomic orbitals, in second variation, and positive where parallel to the atom's spin.", "The elements' parts nearly cancel, so second variation may be far off a self-consistent result.", "The dipolar part is summed over the spin density of the run without spin–orbit coupling. It leaves out each atom's field on itself, taking an atom to be all the points that lie nearest to it. With touching spheres as the atoms, it would be +0.0000 meV per magnetic atom, in place of −0.0001.", "In its projected form, r²SCAN sees the spin density only along the direction that is being tested, so a tilt of the spins away from that direction has no exchange field. Symmetry lets the spins cant when they lie along some of these directions. The projected form leaves out the energy of that canting, which can exceed the whole anisotropy, and reverse its sign.", "The finest k-mesh has 9,261 points. The directions' energies are summed on it by tetrahedra, which have no smearing but converge more slowly with the k-mesh. The density, the spin and orbital moments and the elements' shares have a Gaussian smearing of 0.1 eV. The PAW data and the cutoff, of 561 eV, are the defaults of the DFT code."]}, "run_times": {"this_property": ["r²SCAN single point (12 atoms, 7×7×7 k-mesh, spin-polarised): 61 s on 4 vCPUs (Intel Xeon).", "NumPy and SciPy, dipolar sum over the spin density: 8 s on 4 vCPUs (Intel Xeon).", "r²SCAN single point with force-theorem magnetic anisotropy, continued from the converged state, 2 runs (12 atoms, 7×7×7 k-mesh, spin-polarised): 11 min (14×14×14 k-mesh for the non-self-consistent bands) and 21 min (21×21×21 k-mesh for the non-self-consistent bands) on 4 vCPUs (Intel Xeon).", "Together these used 2.2 vCPU-hours."]}}